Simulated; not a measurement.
{"formula": "BaPbO3", "space_group": "Imma", "property": "relaxed structure and formation energy", "method": {"name": "r²SCAN", "program": "dft", "known_error": "On oxides and halides in our tests, it missed measured formation enthalpies by 0.07 eV per atom and volumes by 1% on average. Its competing phases and elements may have used any of our builds. Put on one zero, their energies agreed within 0.13 meV per atom in nine of ten, but about one magnetic run in fifty ended in another state."}, "notes": ["A learned potential took the relaxation's first steps, and DFT finished it. No distortion of lower symmetry was looked for, except any that an order of spins or orbitals brings, so the crystal may be unstable against one.", "The values with spin–orbit coupling rest on a further run, with no atom moved. All the others leave it out. In our tests on four compounds of Pb, formation energies lay 0.12 eV per atom below measured enthalpies on average without the coupling, and 0.03 below with it.", "The hull is built from a list of measured and predicted phases of these elements, in the same method. Most of those were relaxed by a learned potential and then loosely by DFT, which in a few left the potential's cell as it was.", "Without spin–orbit coupling, which lowers free atoms of Tl, Pb, Bi and Po, the cohesive energy is too high.", "A label such as O1 counts that element's sites, in the structure's order.", "The formation energy is relative to bcc Ba, fcc Pb and O₂ molecules."], "caution": "Some of these results are doubtful; see the notes after them.", "structure": {"cell": {"a": 6.046, "b": 8.536, "c": 6.118}, "sites": [["Ba", "4e", 0, 0.25, 0.4953], ["Pb", "4a", 0, 0, 0], ["O", "4e", 0, 0.25, 0.9352], ["O", "8g", 0.25, 0.0361, 0.25]], "relaxed_in": "r²SCAN", "before_relaxation": {"source": "a calculated one from the Materials Project", "space_group": "C2/m", "cell": {"a": 8.717, "b": 8.679, "c": 6.131, "beta": 134.47}, "sites": [["Ba", "4i", 0.2435, 0, 0.4946], ["Pb", "4e", 0.25, 0.25, 0], ["O", "4g", 0, 0.2069, 0], ["O", "4h", 0, 0.2124, 0.5], ["O", "4i", 0.3196, 0, 0.061]]}}, "values": {"formation_energy_eV_per_atom": -1.915, "energy_above_hull_meV_per_atom": 0, "cohesive_energy_eV_per_atom": 4.59, "band_gap_eV": 0.29, "gap_is_direct": true, "least_direct_gap_eV": 0.29, "density_g_per_cm3": 8.26, "volume_Å3_per_atom": 15.79, "magnetic_order": "none", "formation_energy_with_spin_orbit_eV_per_atom": -1.864, "band_gap_with_spin_orbit_eV": 0.27, "least_direct_gap_with_spin_orbit_eV": 0.27, "dimensions_of_bonding": 3, "is_polar": false, "nearest_neighbours_Å": {"Pb–O": 2.17, "Ba–O": 2.69}, "neighbours": {"Ba": "11 O at 2.69 to 3.27 Å [1 more O at 3.43 Å]", "Pb": "6 O at 2.17 Å [PbO₆ octahedron]", "O1": "2 Pb at 2.17 Å (159° apart) and 3 Ba (1 at 2.69 and 2 at 3.05 Å)", "O2": "2 Pb at 2.17 Å (164° apart) and 4 Ba (2 at 2.81 and 2 at 3.27 Å)"}, "shortest_distances_of_other_pairs_Å": {"Ba–Pb": 3.7}, "lowest_mixture_of_other_formulas": [{"formula": "Ba2Pb3O8", "space_group": "C2/m", "share_of_atoms": 0.52, "formation_energy_eV_per_atom": -1.693, "structure_is_from": "Alexandria"}, {"formula": "Ba3Pb2O7", "space_group": "Cmcm", "share_of_atoms": 0.48, "formation_energy_eV_per_atom": -2.093, "structure_is_by_analogy": true}], "energy_above_that_mixture_meV_per_atom": -30}, "measured": ["Measured at 4 K: a = 6.007 Å, b = 8.476 Å and c = 6.063 Å (Thornton and Jacobson, Materials Research Bulletin 11, 837, 1976; COD 1528128). The relaxed volume is 2.3% larger. In the measured cell, the relaxed fractional coordinates put every atom within 0.07 Å of its measured place.", "Measured on BaPbO3 (perovskite, Pm-3m): density 8.3 g/cm³.", "Measured on BaPbO3 (perovskite type): density 8.352 g/cm³ (X-ray cell volume).", "Measured: volume 15.44 Å³/atom (diffraction)."], "notes_on_the_results": {"notes": ["With a gap as narrow as this crystal's, r²SCAN can put the wrong valley lowest, as it does in Ge.", "The crystal's relaxation began in space group C2/m with 10 atoms in the primitive cell, and ended within 0.03 Å of the higher symmetry of space group Imma.", "Through its 11 O, Ba shares faces with 4 Ba and 6 Pb, edges with 2 Ba and 2 Pb, and corners with 10 Ba. Through its 6 O, Pb shares faces with 6 Ba, edges with 2 Ba, and corners with 6 Pb (Pb–O–Pb 159 to 164°).", "Another structure of this formula, one from the Materials Project in space group I4/mcm, lies 1 meV per atom above the crystal, which counts as a tie, and has nearly the same volume.", "The relaxed crystal is itself among the listed phases, one from the Materials Project, and the Materials Project or the COD lists a sample in its space group.", "No moments survive from a start with parallel spins.", "The band gap is direct, at Γ.", "Spin–orbit coupling changes the gap by at most a third, and on average narrows the direct gaps by under a third of the least one, so the bands are taken not to be inverted by it.", "In r²SCAN, a gap as narrow as this crystal's is often half the real one, or less."]}, "run_times": {"relaxation_and_ground_state": ["The learned potential PET-MAD, first guess at the structure, which DFT may not use (10 atoms): 15 s on 4 vCPUs (AMD EPYC).", "r²SCAN single point, 4 runs (10 atoms, 4×4×4 k-mesh): from 4 s (light settings) to 12 s (spin-polarised) on 4 vCPUs (AMD EPYC), summing to 35 s.", "r²SCAN relaxation, 2 runs (10 atoms): 9 s (6×6×6 k-mesh, 2 steps) and 10 s (5×5×5 k-mesh, 7 steps) on 16 vCPUs (AMD EPYC).", "r²SCAN single point with band energies (10 atoms, 5×5×5 k-mesh, bands at 239 k-points): 9 s on 16 vCPUs (AMD EPYC).", "r²SCAN single point with band energies (10 atoms, 5×5×5 k-mesh, bands at 5 k-points): 13 s on 4 vCPUs (AMD EPYC).", "r²SCAN+SOC single point with band energies, 2 runs (10 atoms, 4×4×4 k-mesh): 6 s (with a search for the band edges over many further k-points) and 12 s (bands at 12 k-points) on 16 vCPUs (AMD EPYC).", "Together these used 16 vCPU-minutes."]}}